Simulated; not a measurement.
{"formula": "Pd12PtZn3", "space_group": "P4/mmm", "property": "electric field gradients and quadrupole couplings", "method": {"name": "r²SCAN", "program": "our DFT code", "known_error": "These runs use's own PAW data, which differ from the ground state's."}, "notes": ["The gradients are for atoms at rest. Vzz is the tensor's principal value of largest size. A coupling is the size of eQVzz/h, for the isotope's tabulated quadrupole moment Q (Stone, IAEA, INDC(NDS)-0833, 2021). A site's number counts its element's sites in the structure's order.", "Spin–orbit coupling is left out, which can move the gradients at and beside Pt. In our tests it moved some heavy elements' by next to nothing, and Bi's in Bi₂Se₃ by over half.", "We haven't compared a gradient at Pt with measurement, so the known error doesn't cover it."], "caution": "Some of these results are doubtful; see the notes after them.", "structure": {"cell": {"a": 3.87, "c": 15.625}, "sites": [["Pd", "1a", 0, 0, 0], ["Pd", "1b", 0, 0, 0.5], ["Pd", "2g", 0, 0, 0.2518], ["Pd", "4i", 0, 0.5, 0.1287], ["Pd", "4i", 0, 0.5, 0.3758], ["Pt", "1c", 0.5, 0.5, 0], ["Zn", "1d", 0.5, 0.5, 0.5], ["Zn", "2h", 0.5, 0.5, 0.252]], "relaxed_in": "r²SCAN", "starting_structure": "a calculated one from the Alexandria database"}, "values": {"sites": {"Pd1": {"Vzz_1e21_V_per_m2": -2.01, "asymmetry": 0.0, "isotope": "105Pd", "quadrupole_coupling_size_MHz": 32.1, "highest_NQR_line_MHz": 9.62}, "Pd2": {"Vzz_1e21_V_per_m2": -1.69, "asymmetry": 0.0, "isotope": "105Pd", "quadrupole_coupling_size_MHz": 27.0, "highest_NQR_line_MHz": 8.11}, "Pd3": {"Vzz_1e21_V_per_m2": -0.91, "asymmetry": 0.0, "isotope": "105Pd", "quadrupole_coupling_size_MHz": 14.6, "highest_NQR_line_MHz": 4.37}, "Pd4": {"Vzz_1e21_V_per_m2": 0.51, "asymmetry": 0.07, "isotope": "105Pd", "quadrupole_coupling_size_MHz": 8.15, "highest_NQR_line_MHz": 2.44}, "Pd5": {"Vzz_1e21_V_per_m2": -1.08, "asymmetry": 0.14, "isotope": "105Pd", "quadrupole_coupling_size_MHz": 17.2, "highest_NQR_line_MHz": 5.14}, "Pt": {"Vzz_1e21_V_per_m2": -6.7, "asymmetry": 0.0, "Vzz_axis": "along c"}, "Zn1": {"Vzz_1e21_V_per_m2": -0.13, "asymmetry": 0.0, "isotope": "67Zn", "quadrupole_coupling_size_MHz": 0.371, "highest_NQR_line_MHz": 0.111}, "Zn2": {"Vzz_1e21_V_per_m2": -0.03}}}, "ground_state": {"method": "r²SCAN", "program": "our DFT code", "energy_above_hull_meV_per_atom": 31, "magnetic_order": "none"}, "notes_on_the_results": {"notes": ["By Löwdin's projections in our DFT code, Pt's d orbitals hold 9.04 electrons, and dxy + dx²−y² − (dxz + dyz)/2 − dz² is −0.08, with z along the axis of Vzz. These counts move charge from anions to cations, so they compare only between sites with like neighbours, and to about 0.03 electron. A positive imbalance makes Vzz more positive, but uneven p orbitals, which aren't counted, often outweigh it.", "The gradient at Pd1, Pd2, Pd3, Pd4, Pd5 and Pt is what is left of large parts that cancel. In our repeats of gradients over 0.3 × 10²¹ V/m² that passed our other checks, our DFT code's and VASP's sizes differed by over a quarter at 3 of 36 sites of Pd.", "At Pd1, Pd2, Pd3, Pd4, Pd5, Zn1 and Zn2, a coarser mesh of k-points may change the gradient by up to a quarter, or by 0.04 × 10²¹ V/m² where it is small.", "At Zn2 the asymmetry comes out as 0.00, and 67Zn's coupling and highest NQR line as 0.094 and 0.028 MHz. Only Vzz is given as a value, and it shows only that the gradient is near zero, since in a metal so small a one may be mostly the k-mesh's noise."]}, "run_times": {"this_property": ["Our DFT code, r²SCAN single point with electric field gradients (16 atoms, 864 k-points): 2.1 min on 4 vCPUs (Intel Xeon).", "Our DFT code, r²SCAN single point with electric field gradients on a coarser k-mesh as a check (16 atoms, 392 k-points): 80 s on 4 vCPUs (Intel Xeon).", "Our DFT code, r²SCAN single point (16 atoms, 864 k-points): 18 s on 16 vCPUs (AMD EPYC).", "Together these used 19 vCPU-minutes."]}}